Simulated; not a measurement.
{"formula": "Li4SrCu3F12", "space_group": "Im-3", "property": "magnetic ground state among collinear orders", "method": {"name": "r²SCAN+U (U = 3 eV on Cu)", "program": "dft", "known_error": "It can choose the wrong order, or give one to a crystal that really has none, and on three antiferromagnets of divalent Cu in our tests, r²SCAN with a U made the strongest coupling 1.3 to 1.9 times the measured one. Its competing phases and elements may have used any of our builds. Put on one zero, their energies agreed within 0.13 meV per atom in nine of ten, but about one magnetic run in fifty ended in another state."}, "notes": ["The moments are spins alone, and a site's is that within a sphere whose radius is about 0.4 of its atom's shortest bond.", "In our tests on five chlorides and bromides, the gap in r²SCAN with a U was up to 1.5 eV too narrow. We have tested no fluoride, whose gap may be several eV too narrow."], "caution": "Some of these results are doubtful; see the notes after them.", "structure": {"cell": {"a": 7.406}, "sites": [["Li", "8c", 0.25, 0.25, 0.25], ["Sr", "2a", 0, 0, 0], ["Cu", "6b", 0, 0.5, 0.5], ["F", "24g", 0, 0.1741, 0.3105]], "relaxed_in": "r²SCAN+U (U = 3 eV on Cu)", "starting_structure": "a calculated one from the Alexandria database"}, "values": {"magnetic_order": "ferromagnetic", "kind_of_order_is_decided_in_this_method": false, "net_moment_μB_per_formula_unit": 3.0, "magnetisation_T": 0.17, "site_moments_μB": {"Cu": 0.79, "F": 0.05}, "list_of_orders": [{"order": "parallel spins", "energy_meV_per_magnetic_atom": 0}, {"order": "spins opposed in all of the Cu–Cu pairs at 3.70 Å", "energy_meV_per_magnetic_atom": 0.0}, {"order": "spins opposed in 2/3 of the Cu–Cu pairs at 3.70 Å", "energy_meV_per_magnetic_atom": 0.3}, {"order": "spins opposed in 1/3 of the Cu–Cu pairs at 3.70 Å", "energy_meV_per_magnetic_atom": 0.3}]}, "ground_state": {"method": "r²SCAN+U", "program": "dft", "energy_above_hull_meV_per_atom": 0}, "notes_on_the_results": {"notes": ["By their coarse meshes of k-points, the list's energies can be several meV off.", "The lowest orders that were compared lie within 1 meV per magnetic atom of each other, so in this method the crystal would order only below about 10 K, if at all, unless other pairs of spins couple more strongly.", "The magnetic order is undecided, since the lowest states are too close to rank with confidence. One of them has opposed spins and no net moment, and the values are for another.", "This is the lowest state found from five collinear starts. The list's distances and energies, per Cu, are from rougher runs with fewer k-points, on the structure relaxed from parallel spins. With the full k-points, and relaxed only where that promised a gain, the best other state lies within 0.1 meV per Cu of it. The list leaves out the state without moments, which lies at +1035.", "The electrons with a U may settle in several states, and this is the lowest that a search found in this cell."]}}